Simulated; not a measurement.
{"formula": "In7RhGeO8", "space_group": "F-43m", "property": "spin–orbit splittings at the band edges", "method": {"name": "r²SCAN with spin–orbit coupling", "program": "dft", "known_error": "In our tests on 11 semiconductors with no atom heavier than tellurium, r²SCAN's split-off energies were typically 5% under the measured ones (in Carrier and Wei, arXiv:cond-mat/0403409), while its gaps are usually too narrow, and its spin splittings have had only one test against measurement (Sakano et al., arXiv:1205.3005)."}, "notes": ["The bands, and so the gap, were made self-consistent with spin–orbit coupling, with no atom moved.", "The remaining notes are on the crystal's structure and ground state.", "The gap of an oxide of Zn, Cd, In or tetravalent Sn in r²SCAN is often half the real one."], "values": {"r²SCAN_gap_without_the_coupling_eV": 1.11, "r²SCAN_gap_with_the_coupling_eV": 1.09, "valence_top_at": "L", "conduction_bottom_at": "Γ", "valence_spin_splitting_meV": 0, "valence_spin_splitting_coefficient_α_eV_Å": "under 0.05", "conduction_spin_splitting_meV": 0, "conduction_spin_splitting_coefficient_α_eV_Å": "under 0.05"}, "structure": {"cell": {"a": 10.143}, "sites": [["In", "4a", 0, 0, 0], ["In", "24g", 0.4994, 0.25, 0.25], ["Rh", "4c", 0.25, 0.25, 0.25], ["Ge", "4b", 0.5, 0.5, 0.5], ["O", "16e", 0.6012, 0.6012, 0.6012], ["O", "16e", 0.8796, 0.8796, 0.8796]], "relaxed_in": "r²SCAN", "starting_structure": "a guess, made by putting other elements into another crystal's structure, and relaxing or resizing it with learned potentials"}, "ground_state": {"method": "r²SCAN", "program": "dft", "energy_above_hull_meV_per_atom": 0, "magnetic_order": "none"}, "notes_on_the_results": {"notes": ["Without the coupling, neither edge is a threefold level that lies clear of the other bands, so no split-off energy is given.", "Spins at the valence edge: the band's two branches lie within 1 meV of each other. Near L they have no splitting that is linear in k, or one with a coefficient under 0.05 eV Å.", "Spins at the conduction edge: the band's two branches lie within 1 meV of each other. Near Γ they have no splitting that is linear in k, or one with a coefficient under 0.05 eV Å."]}, "run_times": {"this_property": ["r²SCAN+SOC single point with band energies (17 atoms, 4×4×4 k-mesh, with a search for the band edges over many further k-points): 36 s on 16 vCPUs (AMD EPYC)."]}}